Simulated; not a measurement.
{"formula": "YRuPdGe2", "space_group": "I-4m2", "property": "Bader charges", "method": {"name": "r²SCAN, with Bader's analysis of the density", "program": "our DFT code", "known_error": "In our tests on over 100 crystals, our DFT code's and VASP's mean charges of an element differed by 0.01 e in the median, and by about 0.3 e at most, in perchlorates, where our DFT code's match a calculation with all the electrons."}, "notes": ["A Bader charge is not an oxidation state: in a salt it's usually smaller, and in an alloy it also counts how the atoms share the space.", "Our own script averages the atoms' charges, and gives any maximum of the density on a bond between two like atoms of a non-metal or metalloid to those atoms.", "Electrons between the atoms, as in an electride, count as an atom's unless the density has a maximum there."], "structure": {"cell": {"a": 4.119, "c": 10.424}, "sites": [["Y", "2a", 0, 0, 0], ["Ru", "2c", 0, 0.5, 0.25], ["Pd", "2d", 0, 0.5, 0.75], ["Ge", "4e", 0, 0, 0.3795]], "relaxed_in": "r²SCAN", "starting_structure": "a calculated one from the Alexandria database"}, "values": {"mean_charges_e": {"Y": 1.76, "Ru": -0.56, "Pd": -0.66, "Ge": -0.27}, "mean_basin_volumes_Å3": {"Y": 15.7, "Ru": 19.1, "Pd": 18.5, "Ge": 17.6}}, "ground_state": {"method": "r²SCAN", "program": "our DFT code", "energy_above_hull_meV_per_atom": 23, "magnetic_order": "none"}, "run_times": {"this_property": ["Our DFT code, r²SCAN single point with Bader charges (5 atoms, 972 k-points): 18 s on 4 vCPUs (AMD EPYC)."]}}